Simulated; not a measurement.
{"formula": "Sr2PdRhN2", "space_group": "Pmmm", "property": "electric field gradients and quadrupole couplings", "method": {"name": "r²SCAN", "program": "dft", "known_error": "In our tests on 74 crystals, 83 quadrupole couplings of various elements lay typically 10% from the measured ones, and within 25% four times in five, though small ones can be far off."}, "notes": ["The gradients are for atoms at rest. Vzz is the tensor's principal value of largest size. A coupling is the size of eQVzz/h, for the isotope's tabulated quadrupole moment Q (Stone, IAEA, INDC(NDS)-0833, 2021). A site's number counts its element's sites in the structure's order."], "caution": "Some of these results are doubtful; see the notes after them.", "structure": {"cell": {"a": 3.759, "b": 3.873, "c": 7.657}, "sites": [["Sr", "2q", 0, 0, 0.2505], ["Pd", "1f", 0.5, 0.5, 0], ["Rh", "1h", 0.5, 0.5, 0.5], ["N", "1b", 0.5, 0, 0], ["N", "1g", 0, 0.5, 0.5]], "relaxed_in": "r²SCAN", "starting_structure": "a calculated one from the Open Quantum Materials Database"}, "values": {"sites": {"Sr": {"Vzz_1e21_V_per_m2": -4.19, "asymmetry": 0.42, "isotope": "87Sr", "quadrupole_coupling_size_MHz": 30.9, "highest_NQR_line_MHz": 5.08}, "Pd": {"Vzz_1e21_V_per_m2": null}, "Rh": {"Vzz_1e21_V_per_m2": -15.3, "asymmetry": 0.16}, "N1": {"Vzz_1e21_V_per_m2": -0.99, "asymmetry": 0.05, "Vzz_axis": "along b (towards a neighbouring Pd)", "isotope": "14N", "quadrupole_coupling_size_MHz": 0.491, "highest_NQR_line_MHz": 0.375}, "N2": {"Vzz_1e21_V_per_m2": -5.08, "asymmetry": 0.16, "Vzz_axis": "along a (towards a neighbouring Rh)", "isotope": "14N", "quadrupole_coupling_size_MHz": 2.51, "highest_NQR_line_MHz": 1.98}}}, "ground_state": {"method": "r²SCAN", "program": "dft", "energy_above_hull_meV_per_atom": 30, "magnetic_order": "none"}, "notes_on_the_results": {"notes": ["In 10²¹ V/m², Vzz comes out as −17.1 (asymmetry 0.08) at Pd. That isn't given as a value, since it's what is left of large parts that cancel, on which our codes have disagreed.", "At N1, a coarser mesh of k-points changes the gradient by 9%.", "At N2, a coarser mesh of k-points changes the gradient by 9%.", "By Löwdin's projections, N1's p orbital along the axis of Vzz holds 1.42 electrons, and the two across it 1.37 each on average; N2's p orbital along the axis of Vzz holds 1.46 electrons, and the two across it 1.31 each on average. These counts move charge from anions to cations, so they compare only between sites with like neighbours, and to about 0.03 electron. In our tests an imbalance of under 0.2 electron followed the gradient poorly.", "At Sr and Rh, a coarser mesh of k-points may change the gradient by up to a quarter, or by 0.04 × 10²¹ V/m² where it is small."]}, "run_times": {"this_property": ["r²SCAN single point with electric field gradients (6 atoms, 3,564 k-points): 18 s on 16 vCPUs (AMD EPYC).", "r²SCAN single point with electric field gradients (6 atoms, 1,584 k-points): 27 s on 4 vCPUs (AMD EPYC).", "r²SCAN single point (6 atoms, 800 k-points): 20 s on 4 vCPUs (AMD EPYC).", "Together these used 7.9 vCPU-minutes."]}}